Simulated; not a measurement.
{"material": "amorphous SiO₂/largely crystalline HfO₂ with an oxide layer of 50% Pm and 50% Sm, at 10.9×10¹⁴ cations/cm²", "family": "thinner and thicker dipole layers between amorphous silica and largely crystalline hafnia", "design": {"dopant": "Pm", "codopant": "Sm", "share": 50, "cations": 12}, "added_cations_1e14_per_cm2": {"Pm": 5.44, "Sm": 5.44}, "method": "Learned potentials made this structure. NEP89 quenched the two films, and PET-MAD relaxed them, and then, with every mass set to 25 u, melted the middle of the stack at 5000 K, held it at 3200 K for 4.5 ps, cooled it to 1400 K in 9 ps and then to 100 K, and relaxed it. r²SCAN in our DFT code at 500 eV (PAW, Γ point, dipole correction) then relaxed it for up to 12 steps, towards 0.12 eV/Å. Atoms tagged 0 stayed where the potentials put them, and those tagged 2 moved as one body. The undoped stacks' and crystalline oxides' values were calculated beforehand in our DFT code, with the same PAW files. A threshold shift is the vacuum step of a blank, which is the same stack with a layer of HfO₂, less this stack's. The learned potential is poor for open 4f shells, so it melted La in place of Pm, and only the DFT relaxation tells the two apart. There Pm is trivalent, with its 4f electrons held in the core, so their levels are left out of the gap. The learned potential is poor for open 4f shells, so it melted Y in place of Sm, and only the DFT relaxation tells the two apart. There Sm is trivalent, with its 4f electrons held in the core, so their levels are left out of the gap. The blank's layer has as many cations as this one. What HSE06 adds to the blank is taken from a blank with eight. No cell was tested for whether bonds still join the silica to the hafnia.", "check_against_measurements": "At this dose the method failed its check. With La, Al and Y, mean shifts from the blank were 0.37 V off, where predicting no shift gives 0.29, though the three came out in the measured order. From the stack with no layer, which wasn't the check's zero, they were 0.20 V off. The measured values were interpolated or scaled from other doses, and the other elements and quantities are unchecked at this one. No measured shift was compared for Pm. No measured shift was compared for Sm.", "limits": "There is no silicon channel, gate metal or fixed charge, and the layer was put at the interface by hand. The potentials have no explicit long-range electrostatics. PET-MAD's energies favour large dipoles more than r²SCAN's do, so it probably exaggerates differences between layers. The slab's free faces can set its gap. The melt's height is fixed by an assumed volume for each oxide, which the added thickness mostly repeats.", "note": "This is one small glass. Its step scatters from glass to glass by 0.6 to 1.2 V, depending on the layer, so only the mean of many is a prediction. A state's shares are as our DFT code divides it among the atoms, and another division would give other shares.", "caution": "Some of these results are doubtful; see the notes after them.", "zero_of_the_shifts": "The blank only adds HfO₂ to HfO₂, which should shift nothing, yet its vacuum step lies 0.41 ± 0.05 V from that of the stack with no layer, for an unknown cause. So the zero of these shifts is unsure by about that much, and those from the blank were mostly more negative than the measured ones.", "threshold_shift_of_all_cells_V": {"mean": -0.766, "standard_error": 0.071, "cells": 128, "mean_from_the_stack_with_no_layer": -0.356}, "r2SCAN": {"vacuum_step_hafnia_less_silica_eV": -1.558, "slab_gap_eV": 3.273, "highest_filled_state_shares": {"Si": 0.03, "O": 0.95, "Hf": 0.0, "Sm": 0.01, "Pm": 0.0}, "lowest_empty_state_shares": {"Si": 0.0, "O": 0.45, "Hf": 0.54, "Sm": 0.0, "Pm": 0.0}, "threshold_shift_V": -0.413, "largest_force_left_eV_per_angstrom": 0.188, "dopants": {"Pm": {"effective_coordination_number": 5.37, "oxygen_bond_angstrom": 2.378, "share_of_its_oxygens_on_Si": 0.25, "share_of_its_oxygens_on_Hf": 0.54}, "Sm": {"effective_coordination_number": 6.08, "oxygen_bond_angstrom": 2.366, "share_of_its_oxygens_on_Si": 0.38, "share_of_its_oxygens_on_Hf": 0.52}}, "Si_O_Si_bridges": 43, "oxygens_on_one_Si": 10, "O_O_bonds": 0}, "structure_from_the_learned_potentials": {"cell_angstrom": [10.5, 10.5, 30.0], "elements": "Si O Si O O Si Si O Si O O O O Si O Si O O O O Si O Si O O Si Si Si O O O O Si O O Si O O O Si O O O Si O Si O O O O O O O Si Si O O O O O O O Si Si Si O Si O O Si O O O Hf O O O Hf Hf O Hf O O O O O O O O O O Hf O O O Hf O O O Hf O O O O O Hf O O O Hf O Hf O Hf Hf O Hf O O O O O Hf Hf O Hf Hf O O O Hf O Hf Hf O O Hf O O O Hf O Hf Hf O O Sm Pm O O O O O Sm O Sm O Sm O O Pm O Pm Pm Sm Sm Pm O O O O O Pm O", "tags": "000011000110111111111010000111101010110101001101010011001110000000001100122111212212122122211111112122112221221221221211122211112212211221222111111111111111111111111111111111", "positions_angstrom": [[4.75, 7.036, 8.36], [2.42, 5.132, 5.614], [0.911, 1.338, 5.879], [9.968, 1.146, 5.11], [7.067, 1.085, 9.467], [7.239, 5.571, 9.025], [4.015, 5.354, 5.992], [6.361, 6.863, 8.57], [9.177, 10.267, 5.543], [10.012, 7.656, 9.242], [2.807, 0.72, 11.011], [8.077, 5.046, 7.713], [9.074, 4.744, 12.365], [4.401, 1.11, 10.76], [6.431, 4.386, 9.766], [1.949, 9.761, 10.928], [2.7, 4.513, 10.178], [6.787, 9.405, 13.775], [4.564, 0.79, 9.174], [1.657, 9.046, 9.447], [1.535, 4.769, 9.078], [4.184, 5.686, 7.601], [4.04, 7.581, 11.393], [8.884, 2.545, 7.825], [4.571, 6.675, 5.204], [6.017, 2.934, 5.967], [1.333, 4.062, 6.208], [5.377, 9.592, 12.986], [3.019, 3.83, 12.768], [5.856, 4.938, 12.292], [2.965, 8.72, 11.63], [9.097, 10.41, 7.183], [10.438, 4.427, 11.545], [2.568, 8.235, 5.223], [4.756, 2.674, 11.004], [8.727, 3.839, 6.852], [0.778, 10.01, 11.981], [7.943, 9.156, 9.911], [7.56, 3.459, 5.762], [8.814, 7.832, 10.277], [10.188, 4.301, 6.214], [6.898, 2.629, 16.341], [1.618, 2.688, 5.373], [0.97, 7.788, 8.576], [1.659, 6.345, 8.686], [8.2, 0.232, 10.274], [4.386, 8.223, 7.3], [8.464, 0.423, 11.861], [6.209, 0.022, 7.219], [9.628, 0.726, 9.605], [0.701, 8.116, 7.041], [10.209, 9.089, 5.023], [0.113, 4.471, 9.882], [2.6, 4.951, 11.735], [6.171, 10.5, 5.589], [0.667, 1.459, 7.479], [8.059, 6.356, 10.224], [7.19, 2.764, 11.799], [4.177, 7.305, 9.825], [5.818, 1.536, 5.128], [7.659, 10.104, 5.013], [1.819, 3.884, 7.729], [4.148, 8.184, 5.677], [5.887, 1.155, 8.328], [1.2, 8.951, 5.737], [4.926, 4.071, 5.574], [9.696, 1.158, 8.069], [5.078, 9.391, 5.088], [0.289, 2.921, 12.084], [6.047, 3.706, 11.243], [1.77, 10.483, 5.749], [5.759, 2.565, 7.538], [2.732, 3.177, 15.211], [4.377, 2.338, 24.563], [0.377, 9.342, 22.974], [4.12, 9.913, 13.947], [4.35, 0.033, 20.419], [5.913, 9.458, 20.843], [7.043, 7.588, 23.46], [0.308, 5.879, 19.951], [4.38, 5.837, 24.562], [3.234, 0.589, 24.984], [3.261, 8.645, 17.948], [5.676, 7.587, 24.932], [6.671, 9.25, 19.03], [0.379, 5.84, 22.974], [5.628, 9.341, 22.976], [8.888, 7.755, 14.413], [0.424, 4.088, 24.929], [8.153, 2.338, 23.171], [8.156, 5.839, 23.169], [1.079, 2.131, 20.478], [6.734, 7.634, 21.342], [9.932, 5.044, 16.932], [3.131, 2.119, 19.691], [9.498, 5.164, 21.247], [9.837, 0.914, 20.825], [4.824, 4.826, 16.633], [8.484, 4.088, 24.982], [6.053, 5.761, 20.619], [5.625, 2.34, 22.976], [3.236, 7.589, 24.984], [8.537, 1.432, 18.485], [4.637, 4.258, 20.779], [0.374, 2.337, 22.972], [9.629, 2.337, 24.559], [3.233, 4.089, 24.987], [5.315, 0.161, 11.732], [5.675, 4.087, 24.932], [9.632, 9.337, 24.562], [6.946, 0.616, 21.344], [9.628, 5.837, 24.559], [0.427, 0.589, 24.931], [3.215, 10.462, 18.644], [1.792, 4.089, 23.458], [2.906, 9.339, 23.172], [0.484, 9.472, 20.799], [5.628, 5.838, 22.975], [2.398, 5.206, 18.38], [9.751, 3.497, 20.132], [7.453, 4.049, 21.364], [8.486, 0.59, 24.987], [4.379, 9.339, 24.561], [7.042, 0.588, 23.461], [4.41, 6.88, 20.121], [7.998, 7.758, 18.96], [7.157, 8.339, 15.577], [10.174, 1.127, 14.314], [2.903, 2.339, 23.174], [2.906, 5.837, 23.172], [4.826, 2.28, 20.768], [5.676, 0.59, 24.934], [1.792, 0.588, 23.457], [0.497, 4.537, 18.461], [0.95, 2.598, 18.383], [8.154, 9.339, 23.178], [1.794, 7.588, 23.458], [8.249, 6.119, 20.16], [8.485, 7.586, 24.986], [0.426, 7.59, 24.93], [7.042, 4.088, 23.458], [1.637, 7.819, 21.333], [6.796, 1.062, 17.473], [8.229, 2.031, 20.339], [6.366, 6.121, 18.613], [1.212, 10.357, 19.097], [2.546, 5.887, 20.621], [3.457, 2.934, 17.256], [6.789, 6.094, 14.796], [5.361, 8.05, 12.224], [7.689, 10.116, 16.388], [4.797, 0.834, 17.627], [9.114, 7.898, 11.845], [4.311, 6.705, 17.796], [1.629, 3.94, 21.337], [3.134, 9.015, 15.706], [2.666, 6.838, 15.436], [8.839, 2.356, 12.95], [9.534, 8.686, 19.707], [2.354, 0.574, 16.791], [0.069, 0.446, 17.004], [5.287, 7.999, 16.17], [1.931, 1.85, 13.526], [7.266, 4.859, 16.724], [9.586, 9.581, 13.279], [7.598, 6.372, 12.768], [0.209, 6.915, 15.612], [1.794, 0.528, 21.443], [6.265, 2.286, 19.434], [1.079, 5.482, 12.058], [8.339, 7.396, 17.053], [0.748, 9.078, 15.642], [4.209, 5.25, 14.457], [3.503, 6.249, 12.124]]}, "structure_after_r2SCAN": {"cell_angstrom": [10.5, 10.5, 30.0], "elements": "Si O Si O O Si Si O Si O O O O Si O Si O O O O Si O Si O O Si Si Si O O O O Si O O Si O O O Si O O O Si O Si O O O O O O O Si Si O O O O O O O Si Si Si O Si O O Si O O O Hf O O O Hf Hf O Hf O O O O O O O O O O Hf O O O Hf O O O Hf O O O O O Hf O O O Hf O Hf O Hf Hf O Hf O O O O O Hf Hf O Hf Hf O O O Hf O Hf Hf O O Hf O O O Hf O Hf Hf O O Sm Pm O O O O O Sm O Sm O Sm O O Pm O Pm Pm Sm Sm Pm O O O O O Pm O", "tags": "000011000110111111111010000111101010110101001101010011001110000000001100122111212212122122211111112122112221221221221211122211112212211221222111111111111111111111111111111111", "positions_angstrom": [[4.75, 7.036, 8.36], [2.42, 5.132, 5.614], [0.911, 1.338, 5.879], [9.968, 1.146, 5.11], [7.067, 1.073, 9.46], [7.24, 5.564, 9.011], [4.015, 5.354, 5.992], [6.361, 6.863, 8.57], [9.177, 10.267, 5.543], [9.961, 7.745, 9.093], [3.025, 0.474, 11.113], [8.077, 5.046, 7.713], [9.156, 4.631, 12.427], [4.581, 0.897, 10.734], [6.448, 4.391, 9.788], [2.044, 9.602, 10.995], [2.739, 4.442, 10.081], [7.061, 8.862, 13.493], [4.562, 0.699, 9.123], [1.711, 8.971, 9.498], [1.506, 4.728, 9.078], [4.184, 5.686, 7.601], [4.013, 7.363, 11.37], [8.884, 2.545, 7.825], [4.571, 6.675, 5.204], [6.017, 2.934, 5.967], [1.333, 4.062, 6.208], [5.66, 9.299, 12.776], [3.067, 3.511, 12.54], [5.871, 4.627, 12.355], [2.889, 8.428, 11.75], [9.097, 10.41, 7.183], [10.468, 4.24, 11.582], [2.568, 8.235, 5.223], [4.936, 2.449, 10.994], [8.727, 3.839, 6.852], [0.91, 10.023, 12.021], [7.924, 9.167, 9.97], [7.56, 3.459, 5.762], [8.85, 7.858, 10.206], [10.188, 4.301, 6.214], [7.593, 2.219, 15.584], [1.618, 2.688, 5.373], [0.97, 7.788, 8.576], [1.573, 6.312, 8.724], [8.203, 0.254, 10.334], [4.386, 8.223, 7.3], [8.508, 0.355, 11.931], [6.209, 0.022, 7.219], [9.615, 0.724, 9.609], [0.701, 8.116, 7.041], [10.209, 9.089, 5.023], [0.13, 4.348, 9.92], [2.649, 4.74, 11.656], [6.171, 10.5, 5.589], [0.667, 1.459, 7.479], [8.11, 6.36, 10.154], [7.437, 2.676, 11.624], [4.073, 7.239, 9.782], [5.818, 1.536, 5.128], [7.659, 10.104, 5.013], [1.819, 3.884, 7.729], [4.148, 8.184, 5.677], [5.887, 1.155, 8.328], [1.2, 8.951, 5.737], [4.926, 4.071, 5.574], [9.696, 1.158, 8.069], [5.078, 9.391, 5.088], [0.281, 2.739, 12.13], [6.177, 3.531, 11.204], [1.77, 10.483, 5.749], [5.759, 2.565, 7.538], [2.892, 2.855, 14.955], [4.74, 1.675, 24.073], [0.739, 8.678, 22.484], [4.491, 9.722, 13.768], [4.716, -0.495, 19.901], [6.152, 8.758, 20.341], [7.406, 6.925, 22.97], [0.643, 5.233, 19.464], [4.742, 5.174, 24.072], [3.596, -0.074, 24.494], [3.504, 8.19, 17.579], [6.038, 6.923, 24.442], [6.994, 8.572, 18.585], [0.742, 5.177, 22.484], [5.99, 8.677, 22.486], [9.074, 7.302, 14.2], [0.787, 3.425, 24.439], [8.516, 1.675, 22.681], [8.518, 5.175, 22.679], [1.403, 1.47, 19.95], [7.203, 7.006, 20.845], [10.164, 4.527, 16.44], [3.484, 1.566, 19.21], [9.902, 4.457, 20.773], [10.166, 0.263, 20.345], [5.184, 4.161, 16.272], [8.846, 3.425, 24.492], [6.426, 5.117, 20.162], [5.987, 1.676, 22.486], [3.598, 6.926, 24.494], [8.904, 0.883, 17.965], [4.994, 3.643, 20.276], [0.736, 1.674, 22.482], [9.991, 1.674, 24.069], [3.595, 3.426, 24.497], [5.597, -0.11, 11.538], [6.037, 3.424, 24.442], [9.994, 8.674, 24.072], [7.242, -0.049, 20.829], [9.991, 5.174, 24.069], [0.79, -0.074, 24.441], [3.567, 10.042, 18.123], [2.154, 3.425, 22.968], [3.268, 8.676, 22.682], [0.904, 8.857, 20.321], [5.99, 5.174, 22.485], [2.704, 4.554, 17.881], [10.097, 2.831, 19.61], [7.802, 3.341, 20.892], [8.848, -0.073, 24.497], [4.742, 8.675, 24.071], [7.404, -0.075, 22.971], [4.849, 6.4, 19.77], [8.37, 7.133, 18.684], [7.4, 7.858, 15.408], [10.449, 0.936, 14.42], [3.265, 1.676, 22.684], [3.269, 5.174, 22.682], [5.231, 1.64, 20.267], [6.038, -0.073, 24.444], [2.154, -0.076, 22.967], [0.774, 3.95, 17.924], [1.279, 2.037, 17.847], [8.516, 8.676, 22.688], [2.156, 6.925, 22.968], [8.614, 5.384, 19.708], [8.847, 6.922, 24.496], [0.789, 6.926, 24.44], [7.404, 3.425, 22.968], [2.009, 7.194, 20.853], [7.198, 0.738, 16.851], [8.567, 1.374, 19.86], [6.691, 5.508, 18.192], [1.564, 9.93, 18.666], [2.926, 5.224, 20.142], [3.718, 2.458, 16.894], [6.966, 5.8, 14.688], [5.426, 7.8, 12.019], [8.097, 9.728, 15.898], [5.195, 0.474, 17.072], [9.339, 7.826, 11.713], [4.586, 6.21, 17.358], [1.925, 3.276, 20.868], [3.292, 8.58, 15.261], [2.834, 6.292, 15.158], [8.769, 2.254, 13.264], [9.95, 8.056, 19.28], [2.689, 0.128, 16.341], [0.363, 0.064, 16.596], [5.488, 7.672, 15.848], [1.93, 1.612, 13.295], [7.545, 4.462, 16.322], [9.673, 9.374, 13.351], [7.641, 6.302, 12.589], [0.374, 6.461, 15.237], [2.169, -0.086, 20.973], [6.651, 1.727, 18.906], [1.157, 5.264, 12.086], [8.651, 6.863, 16.76], [0.85, 8.651, 15.271], [4.265, 4.662, 14.221], [3.602, 5.986, 12.088]]}, "notes_on_the_results": {"known_limit": "Where our DFT code holds a lanthanide's 4f shell in the core, it uses pslibrary's PAW files with an added f projector. That projector was set by agreement with VASP, so a repeat in VASP isn't wholly independent. "}, "run_times": ["melt and quench of 2 cells with the learned potential PET-MAD, 64 runs (174 atoms): 3,325 to 5,804 s each on 4 vCPUs (AMD EPYC, Intel Xeon).", "r²SCAN relaxation in our DFT code, 128 runs (174 atoms): 193 to 1,130 s each on 16 vCPUs (AMD EPYC, Intel Xeon).", "HSE06 single point in our DFT code, 4 runs (174 atoms): 570 to 1,102 s each on 16 vCPUs (AMD EPYC, Intel Xeon)."]}